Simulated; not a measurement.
{"formula": "B2AsP", "space_group": "P-4m2", "property": "point defect", "of": {"defect": "O on P's site"}, "method": {"name": "r²SCAN supercell at one k-point, searched from several starting structures in PBEsol, corrected for its size, and set against HSE06's band edges", "program": "VASP 6.6.1, with our DFT code for the band edges and the permittivity, and pydefect 0.10.1 for the correction"}, "notes": ["Charges from +1 to −1 were calculated, in a supercell of 68 atoms whose images lie 9.9 Å apart. There, at one mean-value k-point, away from Γ, VASP relaxed eleven defect structures with PBEsol, and then, with r²SCAN, the best at each charge that the defect held. A relaxation stops, often at its first step in the second functional, once it is predicted to gain under 4 meV more in the first or 8 meV in the second, and that gain is counted. One that runs out of steps may have up to 50 meV left. The size correction (after Kumagai and Oba) uses a static permittivity of 9.1 to 9.2 by axis.", "O₂ is taken as no richer than at 1000 K and 1 bar, and all else is at 0 K.", "Only the nearest neighbours are listed, so longer bonds may be left out.", "The remaining notes are on the crystal's structure and ground state.", "The gap in r²SCAN is typically 20 to 30% too narrow, by our tests."], "structure": {"cell": {"a": 3.293, "c": 4.661}, "sites": [["B", "2g", 0, 0.5, 0.2624], ["As", "1a", 0, 0, 0], ["P", "1c", 0.5, 0.5, 0.5]], "relaxed_in": "r²SCAN", "starting_structure": "a calculated one from the Alexandria database"}, "values": {"host_band_gap_eV": 1.8, "stable_charges": [1, 0], "transition_levels": [{"charges": "+1/0", "above_valence_band_eV": 0.53, "below_conduction_band_eV": 1.28}], "formation_energy_with_fermi_level_at_valence_band_top_eV": {"+1": 4.22, "0": 4.75, "-1": 6.59}, "formation_energy_with_fermi_level_in_mid_gap_eV": 4.75, "growth_for_these_energies": {"favours_the_defect": "most", "chemical_potentials_from_elements_at_0_K_eV": {"O": -4.06, "P": -0.71}, "in_equilibrium_with": ["the phases into which the crystal would decompose, in its place", "solid BP from the Materials Project", "solid B₆P from the Materials Project", "solid B₂O₃ from the Materials Project"]}, "unpaired_electrons": {"+1": 0, "0": 1}, "capture_of_a_carrier": {"charge_before": 1, "captures": "electron", "zero_phonon_line_eV": 1.28, "relaxation_energy_eV": 0.15, "mean_phonon_energy_meV": 58, "huang_rhys_factor": 2.7, "classical_barrier_to_nonradiative_capture_eV": 2.07, "emission_peak_if_radiative_eV": 1.12, "emission_width_at_300_K_eV": 0.25}}, "ground_state": {"method": "r²SCAN", "program": "our DFT code", "energy_above_hull_meV_per_atom": 29, "magnetic_order": "none"}, "notes_on_the_results": {"notes": ["Aligned by the mean electrostatic potential, HSE06's valence-band top lies 0.34 eV below r²SCAN's, and its conduction-band bottom 0.16 eV above r²SCAN's, whose gap is 1.31 eV with the supercell's settings. Unless it is said below, a deep level stays put while those edges move, so its depth changes by that edge's shift.", "No negative state was found to be stable in the gap (though the crossing (0/−1) lies only 0.03 eV inside the conduction band).", "At a charge of +1, it has 3 B at 1.62 to 1.70 Å, where P had 4 B at 1.98 Å (of which 1 B is now 2.84 Å away), and lies 0.4 Å off the site. At a charge of 0, with one unpaired electron and 57% of the atoms' spin on one B, it has 3 B at 1.61 to 1.69 Å, where P had 4 B at 1.98 Å (of which 1 B is now 2.78 Å away), and lies 0.5 Å off the site.", "These energies put the crystal 29 meV per atom above its competing phases of other formulas, which is within the functional's error, so it is taken as level with them, which narrows the chemical potentials' range or fixes them.", "At a charge of +1 the defect can capture an electron from the conduction-band bottom, which frees 1.28 eV. The atoms then move, by 0.8 amu^½ Å in mass-weighted distance, and give 0.15 eV to phonons, so the emission peaks at 1.12 eV. By the forces that set off that motion, the phonons' mean energy is 58 meV, and so the Huang–Rhys factor is 2.7. That makes the band 0.22 eV wide at half its height in the cold, and 0.25 eV at 300 K. The two states' parabolas cross 2.1 eV up, which is the classical barrier to capture without light. Any error in HSE06's gap passes into these energies. Stiff modes rule the phonons' mean energy, so the Huang–Rhys factor is a lower bound. In our tests in GaN, this method's emission peaks were 0.15 to 0.9 eV too low."], "on_the_method": {"known_error": "Twenty donors' levels were 0.15 eV from measured ones on average, but the seven deeper than 0.1 eV were 0.4 off and the worst 1.4; formation energies were 0.5 eV off for Schottky and Frenkel pairs, nearly all in halides, and a like calculation of neutral oxygen vacancies was 0.8 eV off."}}, "run_times": {"this_property": ["Our DFT code, r²SCAN single point (4 atoms, 245 k-points): 5 s on 4 vCPUs (Intel Xeon).", "Our DFT code, HSE06 single point with band energies (4 atoms, 256 k-points, bands at 3 k-points): 16 s on 16 vCPUs (Intel Xeon).", "Our DFT code, r²SCAN single point with band energies (4 atoms, 567 k-points, bands at 4 k-points): 7 s on 4 vCPUs (Intel Xeon).", "Our DFT code, r²SCAN DFPT Γ-point phonons, permittivity and Born charges with their ground state (4 atoms, 490 k-points, 1,690-point k-mesh for the density and further k-points of its own for the field's response): 53 s on 4 vCPUs (AMD EPYC).", "pydefect, finite-size charge corrections, 10 runs: 2 to 3 s each on 4 vCPUs (AMD EPYC), summing to 23 s.", "Its runs, timed or not, include those on the perfect crystal, and any on an element, but not those behind its hull of competing phases."]}}